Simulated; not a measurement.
{"formula": "BaNb2O6", "space_group": "P-31m", "property": "dielectric response", "method": {"name": "r²SCAN perturbation theory, at 0 K", "program": "dft"}, "notes": ["The indices and the reflectance, at normal incidence, hold well below the gap and above the vibrations, and the polarisability is by Clausius and Mossotti's relation. A single permittivity is a mean over directions, and the single index and the reflectance follow from the mean electronic permittivity. The principal indices are listed lowest first, and the birefringence is their spread.", "Tensors have x along a and y in the plane of a and b, and a Born tensor is that of the atom at its site's listed position, with a row for each direction of the field.", "The listed frequencies are harmonic, at Γ and transverse, with each degenerate set given once, and a negative one is imaginary. Stability away from Γ wasn't calculated.", "The remaining notes are on the crystal's structure and ground state.", "In a wide-gap oxide of Ti, V, Nb, Ta, Mo or W, the gap in r²SCAN is typically 0 to 15% below the measured edge of absorption, by our tests."], "caution": "Some of these results are doubtful; see the notes after them.", "values": {"static_permittivity": null, "electronic_permittivity": 4.04, "ionic_permittivity": null, "refractive_index": 2.01, "principal_refractive_indices": [1.79, 2.111, 2.111], "birefringence": 0.321, "reflectance_below_the_gap": 0.113, "electronic_polarisability_Å3_per_formula_unit": 16.9, "static_permittivity_tensor": null, "electronic_permittivity_tensor": [[4.46, 0, 0], [0, 4.46, 0], [0, 0, 3.21]], "born_charges_e": [{"site": "Ba", "mean": 2.95, "tensor": [[2.65, 0, 0], [0, 2.65, 0], [0, 0, 3.53]]}, {"site": "Nb", "mean": 5.96, "tensor": [[7.28, 0, 0], [0, 7.28, 0], [0, 0, 3.31]]}, {"site": "O", "mean": -2.48, "tensor": [[-1.55, 0, -0.73], [0, -4.19, 0], [-0.62, 0, -1.69]]}], "infrared_active_frequencies_cm-1": [88, 98, 214, 287, 401, 475, 570], "permittivity_that_each_adds": null, "other_optical_frequencies_cm-1": [-94, 162, 208, 318, 478, 505, 637, 699, 750], "highest_polar_longitudinal_frequency_cm-1": 722}, "structure": {"cell": {"a": 5.352, "c": 5.664}, "sites": [["Ba", "1a", 0, 0, 0], ["Nb", "2d", "1/3", "2/3", 0.5], ["O", "6k", 0.3973, 0, 0.3016]], "relaxed_in": "r²SCAN", "starting_structure": "a calculated one from the Open Quantum Materials Database"}, "ground_state": {"method": "r²SCAN", "program": "dft", "energy_above_hull_meV_per_atom": 16, "magnetic_order": "none"}, "notes_on_the_results": {"notes": ["The static permittivity is too unsure to count as a result. A vibration at Γ is imaginary, at 94i cm⁻¹, so in r²SCAN the crystal would distort, unless zero-point motion or heat holds it. The ions' response holds only at a minimum. Moving the atoms along the vibration at 94i cm⁻¹ would lower the space group to P-3. As calculated, the static permittivity would be 24.4 in the plane of a and b and 10.1 along c, with a mean of 19.6.", "The lowest optical vibration's kinetic energy is 100% Nb, and the highest one's 100% O.", "The structure's symmetry forbids piezoelectricity.", "The remaining notes are on the crystal's structure and ground state.", "The crystal lies 16 meV per atom above another structure of this formula, a measured one (COD 1534920) in space group P2_1/c."], "on_the_method": {"known_error": "In our tests against measurements, in r²SCAN, electronic permittivities under 5, in transition metals' compounds, were typically 10% off (4 crystals)."}}, "run_times": {"this_property": ["r²SCAN DFPT Γ-point phonons, permittivity and Born charges with their ground state (9 atoms, 81 k-points, further k-points of its own for the field's response): 15 s on 16 vCPUs (AMD EPYC)."]}}